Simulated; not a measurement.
{"formula": "RaPu(PO4)2", "space_group": "C2/c", "property": "effective masses", "method": {"name": "r²SCAN without spin–orbit coupling or phonons, as the bare bands' conductivity masses, averaged over each edge's carriers at 300 K", "program": "The DFT code and BoltzTraP2 26.3.1"}, "notes": ["A carrier's mass is the harmonic mean over directions.", "The distance to the next band is the least at one k-point, among the states within 0.1 eV of the edge.", "A density-of-states mass is that of one band with both spins which would hold as many carriers.", "The moments are held in their order, which a real crystal may have lost at 300 K. Another order, even of nearly the same energy, can halve or double a heavy mass.", "Values are capped at 50 mₑ. A heavier mass is only rough, and the interpolation's noise can make it far too light.", "In reality an actinide's 5f bands are much changed by spin–orbit coupling and by correlation, which are left out, so the figures for any edge that is made of them are only a rough guide.", "Coordinates of k are in the reciprocal axes of the conventional cell.", "The remaining notes are on the crystal's structure and ground state.", "Nearly all the compounds of Ra from which the hull is built are copies of like elements' compounds, so a missing competing phase is likelier than usual.", "A partly filled 5f shell has several states in r²SCAN, and a calculation can end in one that is up to 0.1 eV per atom above the lowest, with another gap and another ranking of the magnetic orders.", "r²SCAN puts the filled 5f levels of plutonium too high and the empty ones too low, so the real gap may be much wider than r²SCAN's, as it was by 1.5 to 2 eV in our tests of three dioxides.", "With spin–orbit coupling a gap in r²SCAN is usually too narrow, so it needn't be nearer the real one than the gap without.", "r²SCAN can choose the wrong magnetic order, or give one to a crystal that really has none."], "caution": "Some of these results are doubtful; see the notes after them.", "structure": {"cell": {"a": 13.083, "b": 5.364, "c": 9.398, "beta": 102.59}, "sites": [["Ra", "4c", 0.25, 0.25, 0], ["Pu", "4e", 0, 0.1786, 0.25], ["P", "8f", 0.0879, 0.2614, 0.6125], ["O", "8f", 0.0273, 0.1833, 0.9075], ["O", "8f", 0.1083, 0.4825, 0.1861], ["O", "8f", 0.1212, 0.276, 0.4648], ["O", "8f", 0.1488, 0.0502, 0.7074]], "relaxed_in": "r²SCAN", "starting_structure": "a guess, made by putting other elements into another crystal's structure, with its cell estimated from like compounds, by learned potentials and a fit to DFT's volumes"}, "values": {"electron_mass_mₑ": 32, "electron_masses_by_direction_mₑ": {"along c": 11, "along b": "over 50", "normal to the bc plane": "over 50"}, "electron_density_of_states_mass_mₑ": 16, "effective_density_of_conduction_states_at_300_K_per_cm3": 1.6e+21, "conduction_bottom_at": "near k = (1, 0.2, 0)", "distance_to_the_next_conduction_band_of_its_spin_eV": 0.0, "distance_to_the_conduction_bottom_of_the_other_spin_eV": 0.95, "hole_mass_mₑ": 24, "hole_masses_by_direction_mₑ": {"at 3° from the normal to the ab plane": 17, "along b": 21, "at 3° from a": "over 50"}, "hole_density_of_states_mass_mₑ": 11, "effective_density_of_valence_states_at_300_K_per_cm3": 9.8e+20, "valence_top_at": "zone-boundary point k = (1, 0, 0)", "distance_to_the_next_valence_band_of_its_spin_eV": 0.0, "distance_to_the_valence_top_of_the_other_spin_eV": 0.37}, "ground_state": {"method": "r²SCAN", "program": "dft", "energy_above_hull_meV_per_atom": 0, "magnetic_order": "ferromagnetic", "kind_of_order_is_decided_in_this_method": false}, "notes_on_the_results": {"notes": ["The conduction band comes within 0.02 eV of its bottom at the zone-boundary point k = (1, 0, 0) too.", "Electrons, whose edge lies at a point near k = (1, 0.2, 0): 11.3 mₑ along c, 250 along b and 520 normal to the bc plane, with a harmonic mean of 31.8. Their band comes within 0.02 eV of that edge at the zone-boundary point k = (1, 0, 0), where the gap counts as direct. Their density-of-states mass, that of one band with both spins which would hold as many carriers as all their valleys do, is 15.7 mₑ. At the edge's own wavevector, the next band of its spin lies 0.12 eV higher. Among the states within 0.1 eV of the edge, that vertical distance falls to zero. The other spin's edge lies about 0.95 eV higher.", "Holes, whose edge lies at the zone-boundary point k = (1, 0, 0): 16.7 mₑ at 3° from the normal to the ab plane, 20.6 along b and 71 at 3° from a, with a harmonic mean of 24.5. Their density-of-states mass, that of one band with both spins which would hold as many carriers as all their valleys do, is 11.5 mₑ. At the edge's own wavevector, the next band of its spin lies 0.06 eV lower. Among the states within 0.1 eV of the edge, that vertical distance falls to zero. The other spin's edge lies about 0.37 eV lower.", "HSE06 puts the valence top at zone-boundary point k = (0.5, 0.5, −0.5), so the holes' masses may differ from these.", "The gap of these bands, 1.64 eV, is well under HSE06's, 3.26, so their edges may be other states than the real ones, or have other shapes.", "A check of the slopes at some points suggests that the interpolation makes the holes about 9% too heavy.", "The remaining notes are on the crystal's structure and ground state.", "The ground state's moments on plutonium are the spins alone, without the orbital moments that spin–orbit coupling brings. The real moments on plutonium, and their order, may be quite different, or they may vanish.", "The magnetic order is undecided, since the lowest states are too close to rank with confidence."], "on_the_method": {"known_error": "We have no test on magnets or on bands as narrow as its electrons' and holes', whose masses depend strongly on the functional, and whose real carriers often hop as small polarons."}}, "run_times": {"this_property": ["r²SCAN single point with band energies, 5 runs (24 atoms, 120 k-points, spin-polarised): from 72 s (bands at 1 k-point) to 4.2 min (bands at 320 k-points) on 16 vCPUs (Intel Xeon), summing to 14 min.", "BoltzTraP2, band interpolation and Boltzmann transport (24 atoms, 17 bands, 223 irreducible k-points): 8 s on 4 vCPUs (Intel Xeon).", "Together these used 3.9 vCPU-hours."]}}